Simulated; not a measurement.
{"molecule": "CH2F2", "what": "How difluoromethane ionises, takes up an electron and breaks into ions, in the gas", "formula": "CH2F2", "about": "Each species is calculated as one molecule in vacuum, in its lowest form found. Molecules are chosen to fill series, and some have never been made.", "series": ["The ions of MH2F2, in the gas", "The ions of CF2X2, in the gas", "The ions of CH2X2, in the gas", "The ions of CHₙF2, in the gas", "The ions of CH₄₋ₙFₙ, in the gas", "The ions of CH2Fₙ, in the gas", "Ions by the loss of H from MH2F2, in the gas", "Ions by the loss of X from CF2X2, in the gas", "Ions by the loss of H from CH2X2, in the gas", "Ions by the loss of H from CH₄₋ₙFₙ, in the gas", "Ions by the loss of H from CH2Fₙ, in the gas", "Ions by the loss of F from MH2F2, in the gas", "Ions by the loss of F from CF2X2, in the gas", "Ions by the loss of X from CH2X2, in the gas", "Ions by the loss of F from CHₙF2, in the gas", "Ions by the loss of F from CH₄₋ₙFₙ, in the gas"], "method": {"program": "PySCF 2.15.1, with density fitting. Our own code converges most of its orbitals, by direct minimisation, moves the atoms, and does some of its sums in a faster order.", "structures": "Relaxed in ωB97X-D3(BJ) and def2-TZVP (def2-SVP on C and H past 12 atoms), with core potentials beyond Kr, and with diffuse s and p functions for an anion. Differences of its forces gave the harmonic vibrations. Hirshfeld's charges and spins rest on spherical, spin-restricted Hartree–Fock atoms in their ground configurations, with fractional fillings.", "search": "A neutral's shapes, conformers and spins were searched with the learned potential OrbMol-v2, and then with DFT. Each ion was relaxed in its likely spins, first in def2-SVP, from the neutral's structure, from forms that the potential proposed and, with up to 8 atoms, from stretched and bent ones. It's the lowest form that any start reached, even if its bonds changed. Other isomers weren't searched for, and may lie lower.", "energies": "Differences of single points on those structures, with all electrons and scalar relativity (X2C), in x2c-TZVPPall with diffuse s, p and d functions (on H, x2c-TZVPall with a diffuse s). Each electronic state is the lowest found in ωB97X-D3(BJ), and the other methods start from it. Open shells are unrestricted, and so is a singlet where that was found to lower it. The main method is ωB97M-V, whose VV10 term is added after convergence, and B2GP-PLYP is a double hybrid. Each species has the spin that is lowest in ωB97M-V, unless all three other functionals put another lower. PBE0, and r²SCAN more so, tend to spread a hole or an extra electron too widely, which makes such ions too stable. An anion counts only if it holds its electron, in ωB97M-V and at its own structure, since the energy of one that doesn't depends on the basis.", "CCSD(T)": "On BHandHLYP's determinant of the same state, in x2c-QZVPPall with diffuse s to f functions (on H, x2c-TZVPPall with diffuse s and p). The empty orbitals are cut to the natural ones with fillings over about 10⁻⁴, and MP2 adds the rest. The valence is correlated, with the outer core of groups 1 to 12 and the filled d shell of groups 13 and 14. It isn't extrapolated to a complete basis.", "shared_terms": "Every method's value includes the same spin–orbit shift, from two-component X2C with Boettger's screening, in a split-valence basis, with 30% exact and 70% non-collinear Slater exchange, whose spin part is scaled where a transition metal's spin would otherwise change. In tests that scaling itself lowered a state by up to 0.14 eV (2% of an ionisation energy), and which states had it isn't recorded. The shift can also miss much of a degenerate level's lowering, which matters most in small radicals of heavy metals. Adiabatic values and thresholds are for 0 K, with the same unscaled zero-point energies. Vertical ones have none. An affinity is positive where the anion lies below the neutral.", "neutrals_whose_search_was_refined_in_PBE0-D3(BJ)_in_dft": ["CH2F2", "CHF2", "CH2F"]}, "checks_against_measurements": ["On 58 measured vertical ionisation energies of main-group molecules (all closed-shell, and mostly halides, hydrides and organics), ωB97M-V is off by a mean of 0.14 eV (1.3%), which passes the limit of 3% that was set beforehand, as do its trends. Its mean signed error is -0.7%, and its largest is 0.64 eV. Its differences between related molecules are 8% off, and 123 of the 123 that are clearly not zero have the right sign. The other methods' mean errors are PBE0-D3(BJ) 2.6% on 58, r²SCAN-D4 3.9% on 58, B2GP-PLYP-D3(BJ) 1.5% on 58, CCSD(T) 0.8% on 57.", "On 34 measured adiabatic ionisation energies of main-group molecules (mostly small hydrides, halides and alkyls, and none of Ga, In, Sn or Zn), ωB97M-V is off by a mean of 0.16 eV (1.6%), which passes the limit of 3% that was set beforehand, as do its trends. Its mean signed error is -1.5%, and its largest is 0.49 eV. Its differences between related molecules are 6% off, and 62 of the 63 that are clearly not zero have the right sign. The other methods' mean errors are PBE0-D3(BJ) 2.0% on 52, r²SCAN-D4 2.6% on 52, B2GP-PLYP-D3(BJ) 1.4% on 52, CCSD(T) 0.7% on 52. Cases that ωB97M-V was probably fitted to don't count for it.", "On 16 measured thresholds of dissociative ionisation (of halomethanes, three hydrides and three carbonyls), ωB97M-V is off by a mean of 0.25 eV (2.1%), which passes the limit of 3% that was set beforehand, as do its trends. Its mean signed error is -2.1%, and its largest is 0.86 eV. Its differences between related molecules are 8% off, and 20 of the 21 that are clearly not zero have the right sign. The other methods' mean errors are PBE0-D3(BJ) 0.8% on 16, r²SCAN-D4 2.1% on 16, B2GP-PLYP-D3(BJ) 4.0% on 16, CCSD(T) 1.0% on 14.", "Vertical affinities and the other thresholds have no check of their own."], "check_of_the_search": "120 of these molecules, of up to 25 atoms, were drawn at random and calculated again from other starts, with twice the search. Of 63 main-group ones, 59 kept their ionisation energies and adiabatic affinity within 0.05 eV (about 0.5% of an ionisation energy), and in 1 a value changed by over 0.2 eV or only one search found the ion. Of 57 with a transition metal, 54 kept their ionisation energies and adiabatic affinity within 0.05 eV (about 0.5% of an ionisation energy), and in none a value changed by over 0.2 eV or only one search found the ion.", "check_in_a_second_code": "Psi4 1.11 repeated ωB97M-V's single points for 56 small molecules drawn at random, from its own first guess and with no search for the electronic state. Of 99 adiabatic ionisation energies and affinities, 88 agree within 0.02 eV (about 0.2% of an ionisation energy, or 1% of an affinity), and 9 differ by over 0.1 eV. In 8 of those Psi4's total energies are the higher, as they would be if it stopped in a higher state. The median difference is 0.3 meV. ", "doubts": ["Some of these results are doubtful; see the notes after them."], "ionisation": {"vertical_ionisation_energy": {"eV": {"ωB97M-V": 13.12, "PBE0-D3(BJ)": 12.98, "r²SCAN-D4": 12.66, "B2GP-PLYP-D3(BJ)": 13.26, "CCSD(T)": 13.5}, "agreement": "They agree on its sign, and span 0.84 eV (6% of ωB97M-V's).", "of_which_eV": {"spin–orbit": 0.0}}, "adiabatic_ionisation_energy": {"eV": {"ωB97M-V": 12.4, "PBE0-D3(BJ)": 12.24, "r²SCAN-D4": 12.08, "B2GP-PLYP-D3(BJ)": 12.52, "CCSD(T)": 12.7}, "agreement": "They agree on its sign, and span 0.62 eV (5% of ωB97M-V's).", "of_which_eV": {"zero-point": -0.17, "spin–orbit": 0.0}}, "the_ion's_relaxation_from_the_neutral's_structure_in_ωB97M-V_eV": -0.56, "the_orbital_that_is_emptied_in_ωB97M-V": {"percent_on": {"F 2p": 57, "H 1s": 25, "C 2p": 15}, "rms_radius_Å": 1.4, "without_that_electron_it_is_a": "doublet"}}, "attachment": {"notes": ["At the neutral's structure, CH2F2⁻ isn't bound in these calculations, so no vertical affinity is given.", "No form of CH2F2⁻ was found that holds its electron and lies less than 1 eV above CH2F2, in ωB97X-D3(BJ) and without zero-point energy."]}, "breaking": {"a_threshold_is": "The least energy that an electron has to bring, for two parts at rest in their lowest forms. An ion can appear later than that, since no barrier or rate of breaking is calculated, and attachment happens only at the molecule's resonances, which aren't calculated either. A negative threshold means that the step gives out energy. To break a bond into neutrals or an ion pair, an electron usually has to excite the molecule first, which can take several eV more than the energy given. Only the breaks that are listed were calculated, and another, such as one within a ligand or the loss of H2 or HX, may need less.", "breaks": [{"parts": [{"species": "CHF2", "name": "difluoromethyl radical", "spins": {"CHF2": "doublet", "CHF2⁺": "singlet", "CHF2⁻": "singlet"}, "in_ωB97M-V_eV": {"adiabatic ionisation energy": 8.59, "adiabatic electron affinity": 0.75}}, {"species": "H", "name": "hydrogen atom", "spins": {"H": "doublet", "H⁺": "singlet", "H⁻": "singlet"}, "in_ωB97M-V_eV": {"adiabatic ionisation energy": 13.45, "adiabatic electron affinity": 0.76}}], "thresholds": [{"bond dissociation energy at 0 K": "CH2F2 → CHF2 + H", "eV": {"ωB97M-V": 4.29, "PBE0-D3(BJ)": 4.11, "r²SCAN-D4": 4.06, "B2GP-PLYP-D3(BJ)": 4.21, "CCSD(T)": 4.32}, "agreement": "They agree on its sign, and span 0.26 eV (6% of ωB97M-V's).", "of_which_eV": {"zero-point": -0.38, "spin–orbit": 0.0}}, {"dissociative ionisation": "e⁻ + CH2F2 → CHF2⁺ + H + 2 e⁻", "eV": {"ωB97M-V": 12.89, "PBE0-D3(BJ)": 12.9, "r²SCAN-D4": 12.88, "B2GP-PLYP-D3(BJ)": 12.92, "CCSD(T)": 12.99}, "agreement": "They agree on its sign, and span 0.11 eV (1% of ωB97M-V's).", "of_which_eV": {"zero-point": -0.32, "spin–orbit": 0.0}, "dissociation_energy_of_CH2F2⁺_into_these_in_ωB97M-V_eV": 0.49}, {"dissociative ionisation": "e⁻ + CH2F2 → CHF2 + H⁺ + 2 e⁻", "eV": {"ωB97M-V": 17.74, "PBE0-D3(BJ)": 17.75, "r²SCAN-D4": 17.66, "B2GP-PLYP-D3(BJ)": 17.79, "CCSD(T)": 17.92}, "agreement": "They agree on its sign, and span 0.26 eV (1% of ωB97M-V's).", "of_which_eV": {"zero-point": -0.38, "spin–orbit": 0.0}, "dissociation_energy_of_CH2F2⁺_into_these_in_ωB97M-V_eV": 5.35}, {"dissociative attachment": "e⁻ + CH2F2 → CHF2⁻ + H", "eV": {"ωB97M-V": 3.54, "PBE0-D3(BJ)": 3.64, "r²SCAN-D4": 3.59, "B2GP-PLYP-D3(BJ)": 3.61, "CCSD(T)": 3.61}, "agreement": "They agree on its sign, and span 0.10 eV (3% of ωB97M-V's).", "of_which_eV": {"zero-point": -0.44, "spin–orbit": 0.0}}, {"dissociative attachment": "e⁻ + CH2F2 → CHF2 + H⁻", "eV": {"ωB97M-V": 3.53, "PBE0-D3(BJ)": 3.53, "r²SCAN-D4": 3.38, "B2GP-PLYP-D3(BJ)": 3.7, "CCSD(T)": 3.6}, "agreement": "They agree on its sign, and span 0.32 eV (9% of ωB97M-V's).", "of_which_eV": {"zero-point": -0.38, "spin–orbit": 0.0}}, {"ion pair": "e⁻ + CH2F2 → CHF2⁺ + H⁻ + e⁻", "eV": {"ωB97M-V": 12.12, "PBE0-D3(BJ)": 12.32, "r²SCAN-D4": 12.21, "B2GP-PLYP-D3(BJ)": 12.41, "CCSD(T)": 12.27}, "agreement": "They agree on its sign, and span 0.29 eV (2% of ωB97M-V's).", "of_which_eV": {"zero-point": -0.32, "spin–orbit": 0.0}}]}, {"parts": [{"species": "CH2F", "name": "fluoromethyl radical", "spins": {"CH2F": "doublet", "CH2F⁺": "singlet", "CH2F⁻": "singlet"}, "in_ωB97M-V_eV": {"adiabatic ionisation energy": 8.95, "adiabatic electron affinity": 0.22}}, {"species": "F", "name": "fluorine atom", "spins": {"F": "doublet", "F⁺": "triplet", "F⁻": "singlet"}, "in_ωB97M-V_eV": {"adiabatic ionisation energy": 17.43, "adiabatic electron affinity": 3.34}}], "thresholds": [{"bond dissociation energy at 0 K": "CH2F2 → CH2F + F", "eV": {"ωB97M-V": 5.1, "PBE0-D3(BJ)": 4.97, "r²SCAN-D4": 4.93, "B2GP-PLYP-D3(BJ)": 5.0, "CCSD(T)": 5.08}, "agreement": "They agree on its sign, and span 0.17 eV (3% of ωB97M-V's).", "of_which_eV": {"zero-point": -0.22, "spin–orbit": 0.0}}, {"dissociative ionisation": "e⁻ + CH2F2 → CH2F⁺ + F + 2 e⁻", "eV": {"ωB97M-V": 14.05, "PBE0-D3(BJ)": 14.13, "r²SCAN-D4": 14.19, "B2GP-PLYP-D3(BJ)": 14.02, "CCSD(T)": 14.07}, "agreement": "They agree on its sign, and span 0.17 eV (1% of ωB97M-V's).", "of_which_eV": {"zero-point": -0.16, "spin–orbit": 0.0}, "dissociation_energy_of_CH2F2⁺_into_these_in_ωB97M-V_eV": 1.65}, {"dissociative ionisation": "e⁻ + CH2F2 → CH2F + F⁺ + 2 e⁻", "eV": {"ωB97M-V": 22.53, "PBE0-D3(BJ)": 22.4, "r²SCAN-D4": 22.46, "B2GP-PLYP-D3(BJ)": 22.37, "CCSD(T)": 22.4}, "agreement": "They agree on its sign, and span 0.16 eV (1% of ωB97M-V's).", "of_which_eV": {"zero-point": -0.22, "spin–orbit": 0.0}, "dissociation_energy_of_CH2F2⁺_into_these_in_ωB97M-V_eV": 10.13}, {"dissociative attachment": "e⁻ + CH2F2 → CH2F⁻ + F", "eV": {"ωB97M-V": 4.88, "PBE0-D3(BJ)": 4.96, "r²SCAN-D4": 4.94, "B2GP-PLYP-D3(BJ)": 4.91, "CCSD(T)": 4.89}, "agreement": "They agree on its sign, and span 0.08 eV (2% of ωB97M-V's).", "of_which_eV": {"zero-point": -0.27, "spin–orbit": 0.0}}, {"dissociative attachment": "e⁻ + CH2F2 → CH2F + F⁻", "eV": {"ωB97M-V": 1.76, "PBE0-D3(BJ)": 1.75, "r²SCAN-D4": 1.65, "B2GP-PLYP-D3(BJ)": 1.64, "CCSD(T)": 1.73}, "agreement": "They agree on its sign, and span 0.12 eV (7% of ωB97M-V's).", "of_which_eV": {"zero-point": -0.22, "spin–orbit": 0.0}}, {"ion pair": "e⁻ + CH2F2 → CH2F⁺ + F⁻ + e⁻", "eV": {"ωB97M-V": 10.71, "PBE0-D3(BJ)": 10.91, "r²SCAN-D4": 10.9, "B2GP-PLYP-D3(BJ)": 10.66, "CCSD(T)": 10.73}, "agreement": "They agree on its sign, and span 0.25 eV (2% of ωB97M-V's).", "of_which_eV": {"zero-point": -0.16, "spin–orbit": 0.0}}]}], "notes": ["In ωB97M-V the lowest dissociative ionisation here is e⁻ + CH2F2 → CHF2⁺ + H + 2 e⁻, at 12.89 eV. It's the lowest in the other methods too.", "In ωB97M-V the lowest dissociative attachment here is e⁻ + CH2F2 → CH2F + F⁻, at 1.76 eV. It's the lowest in the other methods too."]}, "structures": [{"species": "CH2F2", "spin": "singlet", "in_ωB97X-D3(BJ)": {"parts": [{"part": "C", "count": 1, "Hirshfeld_charge_e": 0.11}, {"part": "H", "count": 2, "distances_Å": {"C–H": 1.093}, "Hirshfeld_charge_e": 0.06}, {"part": "F", "count": 2, "distances_Å": {"C–F": 1.36}, "Hirshfeld_charge_e": -0.11}], "angles_degrees": {"F–C–F": [109], "F–C–H": [109], "H–C–H": [113]}, "zero_point_energy_eV": 0.898, "harmonic_wavenumbers_cm⁻¹": "530 1116 1135 1190 1279 1468 1540 3079 3153", "atoms_Å": "C 0.000 0.000 0.000; H 0.903 -0.514 -0.340; H 0.129 1.080 0.106; F -0.368 -0.515 1.203; F -0.998 -0.235 -0.893"}}, {"species": "CH2F2⁺", "spin": "doublet", "⟨S²⟩_in_ωB97M-V": 0.75, "starts_relaxed": {"by the learned potential": 22, "by DFT": 9}, "in_ωB97X-D3(BJ)": {"parts": [{"part": "C", "count": 1, "Hirshfeld_charge_e": 0.31, "Hirshfeld_spin": 0.26}, {"part": "H", "count": 2, "distances_Å": {"C–H": 1.173}, "Hirshfeld_charge_e": 0.23, "Hirshfeld_spin": 0.19}, {"part": "F", "count": 2, "distances_Å": {"C–F": 1.277}, "Hirshfeld_charge_e": 0.11, "Hirshfeld_spin": 0.18}], "angles_degrees": {"F–C–F": [116], "F–C–H": [112], "H–C–H": [88]}, "zero_point_energy_eV": 0.731, "harmonic_wavenumbers_cm⁻¹": "599 644 1000 1060 1090 1274 1460 2144 2515", "atoms_Å": "C 0.000 0.000 0.000; H 1.070 -0.443 -0.189; H 0.417 1.037 -0.359; F -0.313 0.004 1.238; F -0.871 -0.477 -0.803"}}], "notes_on_the_results": {"doubts": ["ωB97M-V is 0.38 eV from CCSD(T) for the vertical ionisation energy, so the main value is unsure."]}, "run_times": ["ωB97X-D3(BJ) relaxations of a neutral species, with its vibrations, and its single points in four functionals and with spin–orbit coupling, and its ions at that structure, its Hartree–Fock orbitals and its dipole in small fields, in PySCF, 5 runs (1 to 5 atoms): 6 to 98 s each on 4 vCPUs (AMD EPYC).", "CCSD(T) in a quadruple-zeta basis, in PySCF, 14 runs (1 to 5 atoms): 4 to 55 s each on 4 vCPUs (AMD EPYC).", "search over the ions' shapes, conformers and spins, with the learned potential OrbMol-v2, 3 runs (4 to 5 atoms): 16 to 22 s each on 4 vCPUs (AMD EPYC).", "ωB97X-D3(BJ) relaxations of a cation, with its vibrations, and its single points in four functionals and with spin–orbit coupling, in PySCF, 5 runs (1 to 5 atoms): 4 to 112 s each on 4 vCPUs (AMD EPYC).", "ωB97X-D3(BJ) relaxations of an anion, in PySCF (5 atoms): 157 s on 4 vCPUs (AMD EPYC).", "ωB97X-D3(BJ) relaxations of an anion, with its vibrations, and its single points in four functionals and with spin–orbit coupling, in PySCF, 4 runs (1 to 4 atoms): 4 to 82 s each on 4 vCPUs (AMD EPYC)."]}